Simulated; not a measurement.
{"formula": "MgGa4Al", "space_group": "P6/mmm", "property": "plasma frequency and Fermi velocity", "method": {"name": "r²SCAN", "program": "The DFT code and BoltzTraP2 26.3.1", "known_error": "In our tests on 28 metals, its plasma frequencies missed the measured ones by 13% in the median and were mostly too high, most of all in the magnets Fe and FeSn, at 1.7 and 2.6 times the measured."}, "notes": ["BoltzTraP2 interpolated the bands from 12007 irreducible k-points. The sums over the Fermi surface are at 300 K, without spin–orbit coupling. The plasma frequency is Drude's, unscreened. All electrons are taken to have one mean free path λ, which isn't calculated. Correlations that make electrons heavier are left out."], "structure": {"cell": {"a": 4.555, "c": 5.865}, "sites": [["Mg", "1a", 0, 0, 0], ["Ga", "4h", "1/3", "2/3", 0.2618], ["Al", "1b", 0, 0, 0.5]], "relaxed_in": "r²SCAN", "starting_structure": "a calculated one from the Alexandria database"}, "values": {"plasma_frequency_eV": 10.11, "rms_fermi_velocity_1e5_m_per_s": 14.4, "resistivity_times_mean_free_path_1e-16_ohm_m2": 7.21, "lowest_plasma_frequency_eV": 9.1, "highest_plasma_frequency_eV": 10.58, "resistivity_times_mean_free_path_along_best_axis_1e-16_ohm_m2": 6.74, "resistivity_times_mean_free_path_along_worst_axis_1e-16_ohm_m2": 8.39}, "ground_state": {"method": "r²SCAN", "program": "dft", "energy_above_hull_meV_per_atom": 118, "magnetic_order": "none"}, "notes_on_the_results": {"notes": ["The plasma frequency is 10.58 eV in the ab plane and 9.10 along c, with a root mean square of 10.11. On their own k-mesh, these sums have 0.33 states per eV and atom at the Fermi level.", "The resistivity times λ is 6.74 × 10⁻¹⁶ Ω m² in the ab plane and 8.39 along c, with a harmonic mean of 7.21.", "The remaining notes are on the crystal's structure and ground state.", "The crystal's relaxation began in space group C2/m with 6 atoms in the primitive cell, and ended within 0.03 Å of the higher symmetry of space group P6/mmm."]}, "run_times": {"this_property": ["r²SCAN single point with band energies (6 atoms, 450 k-points, bands at 185 k-points): 22 s on 4 vCPUs (Intel Xeon).", "r²SCAN single point with band energies, 13 runs (6 atoms, 450 k-points): from 8 s (bands at 528 k-points) to 35 s (bands at 2,402 k-points) on 16 vCPUs, summing to 3.5 min.", "BoltzTraP2, band interpolation and Boltzmann transport, 3 runs (6 atoms, 7 bands): from 17 s (528 irreducible k-points) to 24 s (1,370 irreducible k-points) on 4 vCPUs (AMD EPYC), summing to 59 s.", "BoltzTraP2, band interpolation and Boltzmann transport, 2 runs (6 atoms, 7 bands): 56 s (4,014 irreducible k-points) and 7.1 min (12,007 irreducible k-points) on 32 vCPUs (AMD EPYC).", "Together these used 5.3 vCPU-hours."]}}